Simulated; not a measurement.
{"formula": "BaLa2Ti3O10", "space_group": "Cmcm", "property": "Seebeck coefficient against doping and temperature", "of": {"carriers": "electrons"}, "method": {"name": "Boltzmann equation at a constant relaxation time, on HSE06's bands with spin–orbit coupling, as our own script fitted them to its levels and r²SCAN's", "program": "The DFT code and BoltzTraP2 26.3.1", "known_error": "In our only tests with gaps over 1 eV in r²SCAN, on three oxides and TiCoSb, whose gaps reach 2.2 eV, it fell short of all 14 measured coefficients, typically by a third. Our checks add no k-points between the lines that a note describes, so a value can occasionally be off by several times what they show, above all where many bands cross near an edge, as in a supercell."}, "notes": ["Each mass is that of one parabolic band with as many electrons and the same conductivity or Seebeck coefficient.", "While one sign of carrier conducts, the coefficient depends on how the relaxation time changes with energy, and not on its length. The second set of values has scattering in proportion to the density of states, which in doped crystals missed measurements by more, nearly always falling short, and sometimes had the wrong sign.", "The highest power factor is sought among the dopings of 10¹⁷ to 10²¹ per cm³ that give the coefficient the carriers' own sign, and leave the Fermi level within 0.5 eV of the gap.", "Doping only moves the Fermi level in the static crystal's bands, which is crude at 10²¹ per cm³. Phonon drag and polarons are left out, and whether the crystal can be so doped or so heated isn't calculated.", "The remaining notes are on the crystal's structure and ground state.", "The gap in r²SCAN is typically 20 to 30% too narrow, by our tests."], "caution": "Some of these results are doubtful; see the notes after them.", "structure": {"cell": {"a": 3.914, "b": 28.37, "c": 7.679}, "sites": [["Ba", "4c", 0, 0.2589, 0.25], ["La", "4c", 0, 0.4266, 0.25], ["La", "4c", 0, 0.579, 0.25], ["Ti", "4a", 0, 0, 0], ["Ti", "8f", 0, 0.1473, 0.5039], ["O", "4b", 0, 0.5, 0], ["O", "4c", 0, 0.1456, 0.25], ["O", "4c", 0, 0.875, 0.25], ["O", "4c", 0, 0.9865, 0.25], ["O", "8f", 0, 0.0669, 0.0424], ["O", "8f", 0, 0.2081, 0.5433], ["O", "8f", 0, 0.367, 0.0064]], "relaxed_in": "r²SCAN", "starting_structure": "a calculated one from the Materials Project"}, "values": {"net_doping_per_cm3": [1e+18, 1e+19, 1e+20, 1e+21], "seebeck_coefficient_microvolt_per_K": {"300 K": [-473, -275, -88, null], "600 K": [-534, -336, -141, null], "900 K": [-570, -372, -176, null]}, "seebeck_coefficient_with_scattering_by_density_of_states_microvolt_per_K": {"300 K": [-469, -271, -85, null], "600 K": [-528, -330, -134, null], "900 K": [-560, -362, -164, null]}, "seebeck_coefficient_by_axis_microvolt_per_K": {"a": {"300 K": [-473, -275, -88, null], "600 K": [-534, -336, -141, null], "900 K": [-570, -372, -175, null]}, "b": {"300 K": [null, null, null, null], "600 K": [null, null, null, null], "900 K": [null, null, null, null]}, "c": {"300 K": [-473, -275, -88, null], "600 K": [-534, -336, -141, null], "900 K": [-570, -372, -176, null]}}, "conductivity_over_relaxation_time_1e18_per_ohm_m_s": {"300 K": [0.042, 0.41, 4.0, null], "600 K": [0.04, 0.4, 3.9, null], "900 K": [0.039, 0.39, 3.8, null]}, "conductivity_over_relaxation_time_by_axis_1e18_per_ohm_m_s": {"a": {"300 K": [0.066, 0.66, 6.3, null], "600 K": [0.063, 0.63, 6.2, null], "900 K": [0.061, 0.61, 6.0, null]}, "b": {"300 K": [null, null, null, null], "600 K": [null, null, null, null], "900 K": [null, null, null, null]}, "c": {"300 K": [0.059, 0.59, 5.7, null], "600 K": [0.057, 0.57, 5.5, null], "900 K": [0.055, 0.55, 5.3, null]}}, "fermi_level_above_the_conduction_band_bottom_eV": {"300 K": [-0.09, -0.03, 0.07, null], "600 K": [-0.22, -0.1, 0.06, null], "900 K": [-0.36, -0.18, 0.03, null]}, "conductivity_mass_in_electron_masses": {"300 K": [0.68, 0.68, 0.7, null], "600 K": [0.7, 0.7, 0.72, null], "900 K": [0.73, 0.73, 0.75, null]}, "seebeck_mass_in_electron_masses": {"300 K": [0.85, 0.83, 0.67, null], "600 K": [0.69, 0.68, 0.6, null], "900 K": [0.6, 0.6, 0.56, null]}, "highest_power_factor_over_relaxation_time_1e10_W_per_m_K2_s": {"300 K": 4.1, "600 K": 8.0, "900 K": 12}, "doping_at_that_power_factor_per_cm3": {"300 K": 4e+19, "600 K": 7e+19, "900 K": 1e+20}, "seebeck_coefficient_at_that_power_factor_microvolt_per_K": {"300 K": -168, "600 K": -169, "900 K": -169}, "gap_of_these_bands_eV": 3.61}, "ground_state": {"method": "r²SCAN", "program": "dft", "energy_above_hull_meV_per_atom": 0, "magnetic_order": "none"}, "notes_on_the_results": {"notes": ["The bands are r²SCAN's, corrected by a fit to HSE06's own levels at 36 k-points. Near the edges the fit misses a point that is left out of it by about 6 meV, on average.", "The bands have a gap of 3.61 eV, against a gap of 2.53 eV in r²SCAN with spin–orbit coupling. HSE06 places f bands only roughly, so these results would be unreliable if the narrow f bands of La lay near a band edge, which this calculation doesn't tell.", "The sums count the calculated bands' states within 1.2 eV of the band edges, with BoltzTraP2's limit on the Fermi function's argument (fd._FD_XMAX) set to 60. For the second set, our script finds the mean squared velocity at each energy in bins of 0.005 meV, on up to eight randomly shifted k-meshes.", "BoltzTraP2 interpolated the bands from 413 k-points that symmetry leaves distinct, and misses further points near the edges by about 2 meV. The crystal's lattice planes lie up to 14.2 Å apart, so each k-point near a band edge was put on a line of 16 across the zone, at right angles to those planes. As a check, the sums were repeated with lines of half as many, and with a Fourier series that is smoother from one line to the next, each time with other random shifts. That changes the given tables of Seebeck coefficients and conductivities by 5% or less, with a coefficient's size taken as at least 86 μV/K and at most 500. Any that it changes by over 5%, or doesn't give, is null, as is an axis's coefficient wherever its conductivity is. So is any mass or power factor that rests on one, or itself changes by over 10%, or whose best doping isn't settled. The values along an axis are null wherever it conducts under 2% as well as the best, since the fit's errors of a few meV can exceed the bands' own dispersion along it.", "A Seebeck coefficient is also null where the Fermi level would lie over 0.5 eV beyond the gap, which wasn't calculated.", "The values without an axis are for grains of all orientations side by side. It can conduct under 5% as well along b as it does at best, so the coefficient there is of little use."]}, "run_times": {"this_property": ["r²SCAN+SOC single point with band energies, 6 runs (32 atoms, 36 k-points): from 26 s (bands at 6 k-points) to 67 s (bands at 41 k-points) on 16 vCPUs (AMD EPYC), summing to 4.8 min.", "Gaussian-process model of a hybrid's correction to the bands, 3 runs: 1 to 2 s each on 4 vCPUs, summing to 4 s.", "HSE06+SOC single point with band energies, 5 runs (32 atoms, 15 k-points, bands at 6 k-points, light settings): 1.9 to 2.2 min each on 32 vCPUs (AMD EPYC), summing to 10 min.", "r²SCAN+SOC single point with band energies, 6 runs (32 atoms, 36 k-points): from 95 s (bands at 51 k-points) to 7.6 min (bands at 50 k-points) on 16 vCPUs (Intel Xeon), summing to 22 min.", "BoltzTraP2, band interpolation and Boltzmann transport, 3 runs (32 atoms, 26 bands): from 25 s to 36 s (both of those: 413 irreducible k-points) on 4 vCPUs (Intel Xeon), summing to 87 s.", "Together these used 13 vCPU-hours."]}}